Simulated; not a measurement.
{"formula": "BaNiF5", "space_group": "P2_12_12_1", "property": "magnetic ground state among collinear orders", "method": {"name": "r²SCAN+U (U = 2.4 eV on Ni)", "program": "dft", "known_error": "On oxides and halides with a U in our tests, it told rightly whether a magnet has a net moment or is an antiferromagnet in 158 of 184, missed measured ordered moments by 0.3 μB on average, and gave an order to 10 of 11 that really have none. Its competing phases and elements may have used one too. Put on one zero, their energies agreed within 0.13 meV per atom in nine of ten, but about one magnetic run in fifty ended in another state."}, "notes": ["The moments are spins alone, and a site's is that within a sphere whose radius is about 0.4 of its atom's shortest bond.", "A label such as F1 counts that element's sites, in the structure's order.", "In our tests on five chlorides and bromides, the gap in r²SCAN with a U was up to 1.5 eV too narrow. We have tested no fluoride, whose gap may be several eV too narrow."], "caution": "Some of these results are doubtful; see the notes after them.", "values": {"magnetic_order": "ferromagnetic", "kind_of_order_is_decided_in_this_method": true, "net_moment_μB_per_formula_unit": 1.0, "magnetisation_T": 0.12, "site_moments_μB": {"Ni": 0.94, "F1": -0.04, "F4": 0.08}, "list_of_orders": [{"order": "parallel spins", "energy_meV_per_magnetic_atom": 0}, {"order": "spins opposed in none of the Ni–Ni pairs at 3.59 Å, none at 4.80 Å, all at 5.49 Å and half at 5.62 Å", "energy_meV_per_magnetic_atom": 0.7}, {"order": "spins opposed in none of the Ni–Ni pairs at 3.59 Å, none at 4.80 Å, none at 5.49 Å and all at 5.62 Å", "energy_meV_per_magnetic_atom": 1.1}, {"order": "spins opposed in half of the Ni–Ni pairs at 3.59 Å, all at 4.80 Å, half at 5.49 Å and none at 5.62 Å", "energy_meV_per_magnetic_atom": 4.9}, {"order": "spins opposed in all of the Ni–Ni pairs at 3.59 Å, none at 4.80 Å, all at 5.49 Å and none at 5.62 Å", "energy_meV_per_magnetic_atom": 9.1}]}, "structure": {"cell": {"a": 4.801, "b": 5.72, "c": 13.809}, "sites": [["Ba", "4a", 0.2295, 0.1433, 0.1599], ["Ni", "4a", 0.1562, 0.1313, 0.4166], ["F", "4a", 0.0055, 0.8983, 0.4859], ["F", "4a", 0.0451, 0.8737, -0.0009], ["F", "4a", 0.1402, 0.6343, 0.1645], ["F", "4a", 0.1892, 0.1038, 0.8269], ["F", "4a", 0.208, 0.6298, 0.844]], "relaxed_in": "r²SCAN+U (U = 2.4 eV on Ni)", "starting_structure": "a guess, made by putting other elements into another crystal's structure, and relaxing or resizing it with learned potentials"}, "ground_state": {"method": "r²SCAN+U", "program": "dft", "energy_above_hull_meV_per_atom": 0}, "notes_on_the_results": {"notes": ["By their coarse meshes of k-points, the list's energies can be several meV off.", "This is the lowest state found from 15 collinear starts. The list's distances and energies, per Ni, are from rougher runs with fewer k-points, on the structure relaxed from parallel spins. With the full k-points, and relaxed only where that promised a gain, the best other state lies 0.7 meV per Ni higher. The list leaves out further states, from +5.2 up.", "The electrons with a U may settle in several states, and this is the lowest that a search found in this cell. A run that starts from free atoms' orbitals, with high parallel spins, ends instead in another insulating state with moments of 2.2 μB. That lies 57 meV per atom above the lowest state that a search of the orbitals finds, with both on a starting guess that a learned potential had relaxed and DFT hadn't."]}}